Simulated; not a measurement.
{"formula": "RbMo3Te3", "space_group": "P6_3/m", "property": "vacancy", "of": {"defect": "Mo vacancy", "charge": 0}, "method": {"name": "r²SCAN+rVV10 supercell, relaxed in a fixed cell", "program": "dft", "known_error": "In 25 pure metals the vacancy's energy was 0.3 eV from the measured one on average and up to 1.1 eV off; no alloy or metallic compound was checked, and of magnetic compounds only two oxides, whose O vacancies were 0.3 and 0.9 eV too high."}, "notes": ["The values leave out spin–orbit coupling."], "caution": "The crystal's structure or ground state is in some doubt; see the notes after the results.", "values": {"formation_energy_with_its_atom_put_in_its_element_eV": null, "element_as": null, "change_of_net_moment_muB": null}, "structure": {"cell": {"a": 9.854, "c": 4.59}, "sites": [["Rb", "2c", "1/3", "2/3", 0.25], ["Mo", "6h", 0.0264, 0.166, 0.25], ["Te", "6h", 0.3552, 0.299, 0.25]], "relaxed_in": "r²SCAN+rVV10", "starting_structure": "a calculated one from the Materials Project"}, "ground_state": {"method": "r²SCAN+rVV10", "program": "dft", "energy_above_hull_meV_per_atom": 0, "magnetic_order": "none"}, "notes_on_the_results": {"notes": ["Its energy isn't settled. It seems to shift the Fermi level of so small a supercell, which can make its energy far too high. In a supercell of 70 atoms that repeats every 10.9 Å, the calculation gave 2.10 eV for the vacancy, against bcc Mo (space group Im-3m). A lone vacancy's energy in this crystal may be very different, so nothing here counts as a value. A learned potential (PET-OMat) gave DFT its first guess.", "The remaining notes are on the crystal's structure and ground state.", "The ground state's bands, in r²SCAN+rVV10, touch or overlap only slightly, and that functional can close a real gap."]}, "run_times": {"this_property": ["The learned potential PET-OMat, relaxations of a supercell with a vacancy (69 atoms, 1 defect position): 53 s on 16 vCPUs (AMD EPYC).", "r²SCAN+rVV10 relaxation in a fixed cell, 2 runs (8 k-points): 85 s (69 atoms, 10 steps) and 2.0 min (70 atoms, 5 steps) on 16 vCPUs.", "r²SCAN+rVV10 single point, 4 runs (69 atoms): from 35 s (8 k-points) to 2.8 min (8 k-points, spin-polarised) on 16 vCPUs, summing to 6.2 min.", "r²SCAN+rVV10 single point, 2 runs (14 atoms): 31 s (40 k-points) and 57 s (120 k-points) on 4 vCPUs (Intel Xeon).", "Together these used 2.9 vCPU-hours.", "Its runs, timed or not, include those on the perfect crystal, but not any shared ones behind its element's energy."]}}